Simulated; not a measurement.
{"what": "Modifying a surface, as before an etch: O replaced by 2 Cl, on bare rutile TiO₂(110)", "coverage": "2 exchanges in the cell, which is 1.7 per nm², or 1/3 for each (1×1) cell of the unreconstructed face", "series": "The coverage changes, through 1, 2, 3, 4, 6 and 9 in the cell.", "method": "Plane-wave PAW DFT in our DFT code, with a smooth cutoff centred on 570 eV, a Γ-centred 2×2 mesh, a dipole correction, and Gaussian smearing of 0.02 eV, extrapolated to zero. Slabs and gases were relaxed in r²SCAN+rVV10. RPBE, rev-vdW-DF2 and HSE06 are single points on the r²SCAN+rVV10 structures and lattice, and of those only rev-vdW-DF2 has dispersion. The cell keeps the untreated lattice, so a modified layer can be strained. Energies have no zero-point, thermal or spin–orbit terms, and none is a barrier. Each slab's energy had a search for lower electronic states, spin-polarised ones included (a lighter one in HSE06). Each gas is the lowest of a few shapes, in each functional's own lowest spin, which needn't be the measured ground state.", "starting_surface": "Ti₃₆H₁₂O₇₈, over 114.8 Å². The slab was cut from the bulk crystal, with 3 trilayers, of which the lowest is held. Its back has split water, which stands in for the crystal below. Binding on this face swings with the number of layers. On the bare slab, split water is bound about 0.1 eV (8%) more strongly than the mean for six and seven layers, and NH₃ within 2% of it. The slab's highest filled level lies in its lower half, about 0.3 eV inside the upper half's gap.", "search": "Basin hopping with short anneals, on the learned potentials PET-MAD-XS and PET-MAD-S (1.6), which have no spin, tried 6,320 structures, with the added atoms on the surface, in its bonds and beneath it. From the lowest, 200 more were tried on another learned potential. The lowest structures at a lower coverage (repeated at other sites) and with other added elements were also tried here, first on a learned potential. The surface's own atoms could move, but none was added or lost beyond the exchange, which fixes only the net composition. A structure didn't count if a molecule had come off, if two like added atoms had bonded, if one lay among the held atoms, or if it stood over 6 Å above the starting top. DFT calculated 20 of them and relaxed 15, with PET-MAD-S choosing the optimiser's steps. The lowest in this cell needn't be the real surface's form, nor one that it can reach.", "known_errors": "This surface's values haven't been checked against measurements. On elemental metals, r²SCAN+rVV10 overbound 14 measured adatoms by a mean 12% of their bonds (0.41 eV), and RPBE erred by 5%. Against nine measured enthalpies of reactions among main-group gases, the bare electronic energies were off by a mean 2% (0.16 eV) in r²SCAN+rVV10, 8% in RPBE, 5% in rev-vdW-DF2 and 2% in HSE06. Against four of tungsten's fluorides, which also lack spin–orbit coupling, r²SCAN+rVV10 overbound by a mean 7% (0.9 eV). Removal energies haven't been checked against measurements, and aren't etch rates. They can jump by several eV between coverages, with how well the hole heals. Of about 1,600 whose remaining atoms another calculation also reached, a fifth were over 10% lower with the rest in its lowest known form. RPBE's removal energies can be far below the others'. In one test each on Si, TiN and HfO₂, relaxing the slabs in RPBE at its own volume raised them by 1, 5 and 19% (up to 0.65 eV), which closed under a fifth of that difference. A second search, twice as hard and from another seed, ended over 0.05 eV a cell above or below the first in 3 of 78 plain overlayers, and in 33 of 76 rebuilt layers. Those 33 differed by a median 3% of the mean reaction energy (0.04 eV), and four by over 10%. On the same structures and one k-point, VASP differed from our DFT code by a mean 0.7% in both 173 reaction energies (0.01 eV) and 100 removal energies (0.03 eV). Lower structures can still have been missed. A rebuilt layer's shift of levels depends on the structure that its search ended in, which all the methods share. In 76 such layers a second search moved it by a mean 22% (0.24 eV) in r²SCAN+rVV10, and by up to 2 eV, with a change of sign. It moved 78 plain overlayers' shifts by a mean 4%, and seven of those by 0.05 to 0.5 eV.", "lowest_structure_in_r²SCAN+rVV10": "Back bonds broken in the cell, besides those of the atoms that were exchanged: 2. Added atoms that lie beneath a neighbour: 0.", "reaction_energies_eV (negative is downhill)": [{"reaction": "O(surface) + 2 HCl(g) → 2 Cl(surface) + H₂O(g)", "mean_from_the_starting_surface": {"r²SCAN+rVV10": -1.27, "RPBE": -0.49, "rev-vdW-DF2": -1.11, "HSE06": -0.94}, "methods_on_its_sign": "they agree", "mean_from_1_to_2_in_the_cell": {"r²SCAN+rVV10": -1.2, "RPBE": -0.4, "rev-vdW-DF2": -1.04, "HSE06": -0.85}}, {"reaction": "O(surface) + Cl₂(g) → 2 Cl(surface) + 1/2 O₂(g)", "mean_from_the_starting_surface": {"r²SCAN+rVV10": -0.71, "RPBE": 0.06, "rev-vdW-DF2": -0.4, "HSE06": -0.29}, "methods_on_its_sign": "they disagree, though the two with dispersion agree"}], "the_modified_layer": {"about": "All in r²SCAN+rVV10, as means over each group. For the surface's own atoms, two numbers are the values before and after the modification. Bonds are judged by distance. A back bond joins two of the starting surface's atoms, other than H and terminal groups, and counts as broken once it's 25% longer or another atom has gone into it. ICOHP (more negative for a stronger covalent bond, and not a bond energy) and the bond order ICOBI come from our DFT code's own, still provisional projection, and compare only between bonds of the same elements. Bader's charges are left out where their basins are in doubt. Löwdin's depend on the projection, and show only trends.", "added_atoms": [{"atoms": "2 Cl, bonded to 1 Ti", "height_over_those_Å": 2.2, "Bader_charge_e": -0.5, "Löwdin_charge_e": -0.24, "Cl–Ti": {"length_Å": 2.204, "ICOHP_eV": -5.04, "ICOBI": 1.08}}, {"atoms": "2 Cl, bonded to 2 Ti", "height_over_those_Å": 1.87, "Bader_charge_e": -0.61, "Löwdin_charge_e": -0.31, "Cl–Ti": {"length_Å": 2.444, "range_Å": [2.4, 2.49], "ICOHP_eV": -2.72, "ICOBI": 0.46}}], "lowest_and_highest_added_atom_over_the_starting_top_Å": [0.58, 1.24], "mean_distance_to_the_nearest_like_added_atom_Å": {"Cl": 3.74}, "the_surface's_atoms": [{"atoms": "4 Ti, bonded to 1 Cl of the added atoms", "rise_Å": 0.17, "Bader_charge_e": [2.33, 2.3], "change_of_Löwdin_charge_e": -0.08, "back_bonds_an_atom": {"before": 5.5, "kept": 4.5, "broken": 0.5, "lost_in_the_exchange": 0.5}, "kept_back_bonds": {"to": "O", "length_Å": [1.979, 1.959], "ICOHP_eV": [-4.03, -4.26], "ICOBI": [0.596, 0.641]}}, {"atoms": "1 Ti, bonded to 2 Cl of the added atoms", "rise_Å": -0.31, "Bader_charge_e": [2.34, 2.29], "change_of_Löwdin_charge_e": -0.08, "back_bonds_an_atom": {"before": 6.0, "kept": 4.0, "lost_in_the_exchange": 2.0}, "kept_back_bonds": {"to": "O", "length_Å": [2.059, 1.91], "ICOHP_eV": [-3.21, -4.86], "ICOBI": [0.433, 0.749]}}], "broken_back_bonds_in_the_cell": 2}, "levels_eV": {"about": "The edges are the highest filled and lowest empty levels on the mesh, from the vacuum over the top face. The whole slab's are often states of its untreated back, so the upper half's take only levels with a third or more of their weight above about the starting slab's middle, and can jump by 1 eV or more as a level crosses that share. They are a thin slab's, which may be surface states, and aren't the bulk's ionisation energy or electron affinity.", "edges": {"r²SCAN+rVV10": {"before": {"whole_slab": [-7.53, -5.29], "upper_half": [-7.93, -5.29]}, "after": {"whole_slab": [-8.2, -5.96], "upper_half": [-8.2, -5.88]}}, "HSE06": {"before": {"whole_slab": [-8.27, -4.87], "upper_half": [-8.65, -4.87]}, "after": {"whole_slab": [-8.94, -5.56], "upper_half": [-8.94, -5.47]}}}, "rise_of_the_vacuum_level_over_the_held_atoms'_potential": {"r²SCAN+rVV10": 0.73, "RPBE": 0.76, "rev-vdW-DF2": 0.66, "HSE06": 0.74}}, "other_structures": {"others_that_r²SCAN+rVV10_relaxed_to_within_0.01_to_0.2_eV_a_cell": 8, "some_with_other_sites_or_bonds (which needn't be the next lowest)": [{"r²SCAN+rVV10_energy_above_this_one_eV_a_cell": 0.18, "added_atoms": "2 Cl bonded to 1 Ti; 2 Cl bonded to 2 Ti. Broken bonds of the surface's own: 0."}]}, "structure": {"about": "Relaxed in r²SCAN+rVV10, in Cartesian Å, and without its 84 deepest atoms.", "cell": [[10.972, 0.0, 0.0], [3.312, 10.46, 0.0], [0.0, 0.0, 30.0]], "added": ["Cl 2.40 1.73 13.32", "Cl 9.54 6.96 13.32", "Cl 9.13 2.65 12.66", "Cl 6.63 0.82 12.66"], "others": ["O 5.22 7.82 12.08", "O 2.88 6.10 12.08", "O 7.57 9.54 12.03", "O 11.50 4.39 12.03", "Ti 2.40 1.73 11.11", "Ti 9.54 6.96 11.11", "Ti 4.05 6.96 10.99", "Ti 6.36 8.65 10.97", "Ti 1.75 5.27 10.97", "O 5.26 5.32 10.93", "O 2.85 8.61 10.93", "O 9.05 0.14 10.92", "O 6.72 3.33 10.91", "O 7.59 7.05 10.90", "O 2.90 3.62 10.90", "O 5.21 10.31 10.89", "O 11.49 6.87 10.89", "Ti 10.43 3.59 10.88", "Ti 8.65 10.33 10.88", "O 11.43 1.87 10.87", "O 9.99 8.85 10.87", "O 9.09 5.07 10.86", "O 4.34 1.59 10.86", "Ti 7.88 1.73 10.71", "Ti 11.91 8.71 10.59", "Ti 4.78 3.46 10.59", "Ti 7.17 5.21 10.59", "Ti 0.01 0.00 10.59", "O 6.72 0.88 9.58", "O 9.05 2.58 9.58", "O 5.23 7.82 9.52", "O 2.88 6.10 9.51", "O 7.61 9.56 9.50", "O 11.47 4.36 9.50", "O 9.54 6.97 8.83", "O 2.40 1.74 8.83", "O 4.79 3.49 8.81", "O 11.94 8.73 8.81", "O 3.31 10.44 8.81", "O 7.14 5.21 8.81"]}, "second_code": {"method": "r²SCAN+rVV10 single points on the same structures, in our DFT code and in VASP (600 eV), in eV. Both use one k-point, so they compare the codes and aren't converged values.", "O(surface) + 2 HCl(g) → 2 Cl(surface) + H₂O(g)": {"our DFT code": -1.26, "VASP": -1.23}}, "run_times": ["r²SCAN+rVV10 relaxation of the starting surface in our DFT code, with other functionals' single points (126 atoms): 2,396 s on 16 vCPUs (Intel Xeon).", "r²SCAN+rVV10 relaxations of a gas in our DFT code, with other functionals' single points, 4 runs (2 to 3 atoms): 93 to 800 s each on 8 vCPUs (AMD EPYC).", "relaxations with the treatment undone, on the learned potential PET-MAD-S (1.6): 161 s on 16 vCPUs (AMD EPYC).", "HSE06 single points in our DFT code, from r²SCAN+rVV10's states, 2 runs (126 to 128 atoms): 1,237 to 1,368 s each on 32 vCPUs (Intel Xeon).", "basin hopping on the learned potentials PET-MAD-XS and PET-MAD-S (1.6), 2 runs (128 atoms): 1,507 to 1,807 s each on 16 vCPUs (AMD EPYC).", "relaxations with a learned potential, and not DFT, 3 runs (128 atoms): 2 to 32 s each on one shared H100.", "r²SCAN+rVV10 relaxations of a coverage's candidates in our DFT code, with other functionals' single points (128 atoms): 4,621 s on 16 vCPUs (Intel Xeon 6975P-C).", "a look for atoms to remove, on the learned potential PET-MAD-S (1.6): 2 s on 16 vCPUs (AMD EPYC).", "single point with r²SCAN+rVV10 in our DFT code, 2 runs (126 to 128 atoms): 90 to 167 s each on 16 vCPUs (AMD EPYC, Intel Xeon)."]}